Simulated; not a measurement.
{"formula": "ZnV3O8", "space_group": "Iba2", "property": "electric field gradients and quadrupole couplings", "method": {"name": "r²SCAN+U (U = 1 eV on V)", "program": "dft", "known_error": "In our tests on 74 crystals, none a known magnet or with a U, 83 quadrupole couplings lay typically 10% from the measured ones, but small ones can be far off, and in four salts with nearly degenerate d orbitals Fe's Mössbauer splittings were mostly 1.6 to 3 times too large."}, "notes": ["The gradients are for atoms at rest. Vzz is the tensor's principal value of largest size. A coupling is the size of eQVzz/h, for the isotope's tabulated quadrupole moment Q (Stone, IAEA, INDC(NDS)-0833, 2021). A site's number counts its element's sites in the structure's order.", "The gradients are those of the magnetic state, whose order, uneven filling of the orbitals or slight distortion can give a site a gradient or an asymmetry that the structure's symmetry forbids. Where it makes a site's atoms differ, the largest is given. An NQR line leaves out the hyperfine field of that order, which would split it.", "The remaining notes are on the crystal's structure and ground state.", "r²SCAN+U can choose the wrong magnetic order, or give one to a crystal that really has none.", "A U can give moments to a compound with one d electron that really has none, as it does the metal SrVO₃, and VO₂, whose ions really pair."], "caution": "Some of these results are doubtful; see the notes after them.", "values": {"sites": {"Zn": {"Vzz_1e21_V_per_m2": 1.95, "asymmetry": 0.75, "isotope": "67Zn", "quadrupole_coupling_size_MHz": 5.74, "highest_NQR_line_MHz": 1.58}, "V1": {"Vzz_1e21_V_per_m2": 1.95, "asymmetry": 0.76, "Vzz_axis": "towards a neighbouring O", "isotope": "51V", "quadrupole_coupling_size_MHz": 2.45, "highest_NQR_line_MHz": 0.492}, "V2": {"Vzz_1e21_V_per_m2": 2.83, "asymmetry": 0.66, "Vzz_axis": "at 29° to its shortest bond (to O)", "isotope": "51V", "quadrupole_coupling_size_MHz": 3.55, "highest_NQR_line_MHz": 0.726}, "V3": {"Vzz_1e21_V_per_m2": 2.65, "asymmetry": 0.59, "Vzz_axis": "at 75° to its shortest bond (to O)", "isotope": "51V", "quadrupole_coupling_size_MHz": 3.33, "highest_NQR_line_MHz": 0.687}, "O1": {"Vzz_1e21_V_per_m2": 1.61, "asymmetry": 0.07, "isotope": "17O", "quadrupole_coupling_size_MHz": 0.999, "highest_NQR_line_MHz": 0.299}, "O2": {"Vzz_1e21_V_per_m2": -4.0, "asymmetry": 0.44, "isotope": "17O", "quadrupole_coupling_size_MHz": 2.48, "highest_NQR_line_MHz": 0.717}, "O3": {"Vzz_1e21_V_per_m2": -2.27, "asymmetry": 0.91, "isotope": "17O", "quadrupole_coupling_size_MHz": 1.41, "highest_NQR_line_MHz": 0.377}, "O4": {"Vzz_1e21_V_per_m2": -3.33, "asymmetry": 0.85, "isotope": "17O", "quadrupole_coupling_size_MHz": 2.06, "highest_NQR_line_MHz": 0.558}, "O5": {"Vzz_1e21_V_per_m2": -2.82, "asymmetry": 0.82, "isotope": "17O", "quadrupole_coupling_size_MHz": 1.75, "highest_NQR_line_MHz": 0.476}, "O6": {"Vzz_1e21_V_per_m2": -3.84, "asymmetry": 0.94, "isotope": "17O", "quadrupole_coupling_size_MHz": 2.38, "highest_NQR_line_MHz": 0.634}, "O7": {"Vzz_1e21_V_per_m2": -4.23, "asymmetry": 0.61, "isotope": "17O", "quadrupole_coupling_size_MHz": 2.62, "highest_NQR_line_MHz": 0.74}, "O8": {"Vzz_1e21_V_per_m2": -3.29, "asymmetry": 0.85, "isotope": "17O", "quadrupole_coupling_size_MHz": 2.04, "highest_NQR_line_MHz": 0.552}}}, "structure": {"cell": {"a": 9.83, "b": 14.3, "c": 8.417}, "sites": [["Zn", "8c", 0.1724, 0.1561, 0], ["V", "8c", 0.0561, 0.298, 0.6944], ["V", "8c", 0.1593, 0.1506, 0.3836], ["V", "8c", 0.1677, 0.4777, 0.189], ["O", "8c", 0.0106, 0.1105, 0.4358], ["O", "8c", 0.0179, 0.4203, 0.6838], ["O", "8c", 0.0877, 0.2335, 0.2044], ["O", "8c", 0.1451, 0.2623, 0.5319], ["O", "8c", 0.1508, 0.2733, 0.8568], ["O", "8c", 0.2277, 0.4232, 0.0289], ["O", "8c", 0.2247, 0.0815, 0.1997], ["O", "8c", 0.2176, 0.4197, 0.3449]], "relaxed_in": "r²SCAN+U (U = 1 eV on V)", "starting_structure": "a measured one from the Crystallography Open Database"}, "ground_state": {"method": "r²SCAN+U", "program": "dft", "energy_above_hull_meV_per_atom": 0, "magnetic_order": "ferromagnetic", "kind_of_order_is_decided_in_this_method": false}, "notes_on_the_results": {"notes": ["By Löwdin's projections, V1's d orbitals hold 3.21 electrons, and dxy + dx²−y² − (dxz + dyz)/2 − dz² is +0.04, with z along the axis of Vzz; V2's d orbitals hold 3.19 electrons, and dxy + dx²−y² − (dxz + dyz)/2 − dz² is +0.23, with z along the axis of Vzz; V3's d orbitals hold 3.20 electrons, and dxy + dx²−y² − (dxz + dyz)/2 − dz² is +0.13, with z along the axis of Vzz. These counts move charge from anions to cations, so they compare only between sites with like neighbours, and to about 0.03 electron. A positive imbalance makes Vzz more positive, but uneven p orbitals, which aren't counted, often outweigh it.", "Where the asymmetry is near 1, Vzz's sign and axis say little.", "The remaining notes are on the crystal's structure and ground state.", "The magnetic order is undecided, since the lowest states are too close to rank with confidence.", "The gap depends on the order: in r²SCAN+U and on the same k-points, another state, with opposed spins and no net moment, has a gap that is 0.06 eV wider.", "The electrons with a U may settle in several states, and this is the lowest that a search found in this cell."]}, "run_times": {"this_property": ["r²SCAN+U single point with electric field gradients (48 atoms, 72 k-points, spin-polarised): 2.9 min on 16 vCPUs (Intel Xeon).", "r²SCAN+U single point (48 atoms, 72 k-points, spin-polarised): 93 s on 16 vCPUs (AMD EPYC).", "Together these used 71 vCPU-minutes."]}}